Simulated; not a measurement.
{"property": "XPS core-level shifts at a defect", "host": "monoclinic ZrO₂", "formula": "ZrO2", "space_group": "P2_1/c", "defect": "Hf on a site of Zr next to an interstitial H", "symbol": "Hf_Zr–H_i(-1)", "charge": -1, "series": ["Core-level shifts of Hf in monoclinic ZrO₂", "Core-level shifts of the host's atoms around a guest on a site of Zr next to an interstitial H in monoclinic ZrO₂"], "method": "Every value is calculated by DFT, and not measured, in the plane-wave PAW program VASP 6.6.1. The cell has 144 sites, on a lattice from r²SCAN in our DFT code, with one mean-value k-point, a cutoff of 410 eV and the PAW files H, Hf_sv_GW, O and Zr_sv. The start is the lowest state of this charge in an earlier search of many sites, shapes and spins, in r²SCAN and HSE06. Its relaxation is in the meta-GGA r²SCAN, as a closed shell. That state's bonds, charges and core levels are used to choose at most three atoms, within 5.5 Å of the defect. On that structure, r²SCAN, the screened hybrid HSE06 and the GGA PBEsol give each one's binding energy as the difference of two total energies (ΔSCF), without and with a whole core hole. Its electron leaves the cell, the valence electrons relax, and the atoms and the other core electrons are held. The hole has no spin, and there is no spin–orbit coupling. Such an energy holds a constant of the PAW file, so only its shift is given, from a reference in the same supercell. Our own code aligns each cell with the perfect one by its far atoms' core levels, and takes out the potential of a charged defect's images, as Kumagai and Oba's point charges (Phys. Rev. B 89, 195205) in the crystal's calculated static permittivity. Bader charges are from critic2, with the smooth valence density summed in the whole density's basins, so they can differ from all-electron ones. The warm-ups start from neutral atoms' density, which in a charged cell draws a harmless warning from VASP's mixer (BRMIX).", "definitions": "A positive shift is to a higher binding energy. It's that between two peaks of one sample, with one Fermi level, in the limit of few defects. A defect that moves the Fermi level also moves all the peaks together, which isn't counted. A charged defect's own potential is counted, with no screening by free carriers or by a nearby defect of the other sign. The initial-state part is from the Kohn–Sham core level in the ground state, and the screening part is the rest, which is negative where the electrons screen the hole better than at the reference. The final state is the one that an SCF with a closed shell reached, and there are no satellites, widths or intensities. Few atoms lie beside a dilute defect, so a shift doesn't show that its peak could be seen. A small v is a vacancy.", "lab_check": "This method missed its lab check, whose mark was a mean miss of 25%. On 36 shifts of a host's atom with one or two known bonds changed, r²SCAN's mean miss was 0.63 eV, or 56% of the measured shifts' mean size (59% in HSE06 and 52% in PBEsol). Of the 34 that were measured at 0.3 eV or more, it gave 33 the right sign and 1 almost no shift, but it gave the smaller shift of Si–H in silicon the wrong sign. All are lines of O, C, Si, Ge or As, so no metal's line was checked, and none was measured at a lone defect in a bulk crystal. They are of the same bond at a surface, at an interface or in a film, where its strain, screening and charge differ. Our shift was too large in 13 of the 14 where our defect was charged (mostly O–H), and too small in 15 of the 22 where it was neutral. On 6 shifts between two forms of a guest, mostly in heavily doped or implanted samples, r²SCAN's mean miss was 2.55 eV (89%), with every sign right. Most of that miss is from two shifts in SiO₂ between forms of opposite charge, which it made about 2.5 times too large.", "known_error": "In our tests in r²SCAN, a cell about twice as large moved 35 shifts at 16 charged defects by a mean 0.02 eV (1.5% of their mean size) and at most 0.08, and 12 shifts at 6 neutral ones by a mean 0.04 eV (6%) and at most 0.15, at a deep defect in silicon. A cutoff of 600 eV with harder PAW files for the light elements moved 20 shifts by a mean 0.01 eV (0.7%). Like atoms' core levels in the perfect cells differ by up to 0.04 eV, and mostly by under 0.01, so a shift of under 0.1 eV means little. Searching 61 defects again, with three times the random moves, found a lower state at 7 of their 183 stable charges (4%).", "notes": ["H has no core level.", "In our tests on a few gas molecules, this PAW file for Hf, with its frozen core, made Hf 4f shifts from the HfO₂ molecule's line about 0.3 eV (19%) larger than all-electron ΔSCF's in PySCF."], "lines": [{"line": "Hf 4f", "atom": "Hf2", "which": "the defect's own Hf", "neighbours_in_r²SCAN": "7 O at 2.05 to 2.24 Å", "Bader_charge_in_r²SCAN_e": 2.64, "against": "the line of Hf_Zr(0) in the same crystal", "shift_eV": {"r²SCAN": -0.41, "HSE06": -0.43, "PBEsol": -0.4}, "agreement_between_methods": "The three methods agree on the sign. They span 0.03 eV, or 7% of their mean size.", "parts_in_r²SCAN_eV": {"initial_state": -0.4, "screening": -0.01}, "alignment_and_images_included_in_r²SCAN_eV": -0.15, "reference_sites_in_r²SCAN": [{"neighbours": "7 O at 2.04 to 2.25 Å", "Bader_charge_e": 2.65}]}, {"line": "O 1s", "atom": "O7", "which": "the O whose bonds the defect changes most, or one of several such, which is on or near a site of its own, 2.1 Å from the nearest part of the defect", "neighbours_in_r²SCAN": "1 Hf at 2.09 Å and 3 Zr at 2.14 to 2.32 Å", "Bader_charge_in_r²SCAN_e": -1.34, "against": "the line of O on the same kind of site in the perfect crystal", "shift_eV": {"r²SCAN": -0.48, "HSE06": -0.52, "PBEsol": -0.45}, "shift_from_the_mean_line_of_all_its_sites_eV": {"r²SCAN": -0.26, "HSE06": -0.27, "PBEsol": -0.23}, "agreement_between_methods": "The three methods agree on the sign. They span 0.07 eV, or 14% of their mean size.", "parts_in_r²SCAN_eV": {"initial_state": -0.47, "screening": -0.01}, "alignment_and_images_included_in_r²SCAN_eV": -0.16, "reference_sites_in_r²SCAN": [{"is_this_atom's": true, "share": 0.5, "neighbours": "4 Zr at 2.15 to 2.27 Å", "Bader_charge_e": -1.36, "shift_from_the_mean_eV": 0.22}, {"share": 0.5, "neighbours": "3 Zr at 2.05 to 2.16 Å", "Bader_charge_e": -1.3, "shift_from_the_mean_eV": -0.22}]}, {"line": "Zr 3d", "atom": "Zr3", "which": "the Zr whose bonds the defect changes most, or one of several such, which is on or near a site of its own, 2.0 Å from the nearest part of the defect", "neighbours_in_r²SCAN": "1 H at 2.00 Å and 7 O at 2.07 to 2.36 Å", "Bader_charge_in_r²SCAN_e": 2.58, "against": "the line of Zr in the perfect crystal", "shift_eV": {"r²SCAN": -0.53, "HSE06": -0.59, "PBEsol": -0.52}, "agreement_between_methods": "The three methods agree on the sign. They span 0.07 eV, or 13% of their mean size.", "parts_in_r²SCAN_eV": {"initial_state": -0.36, "screening": -0.17}, "alignment_and_images_included_in_r²SCAN_eV": -0.15, "reference_sites_in_r²SCAN": [{"neighbours": "7 O at 2.05 to 2.27 Å", "Bader_charge_e": 2.66}]}], "structure_in_r²SCAN": {"shape": "One H lies between the sites, with 2 Zr at 2.00 to 2.03 Å and 4 O at 2.16 to 2.27 Å. One Hf lies on a 7-fold site of Zr, with 7 O at 2.05 to 2.24 Å. Those two atoms are 4.06 Å apart.", "largest_force_eV_per_Å": 0.03, "triplet_above_the_closed_shell_at_this_structure_and_k_point_eV": 3.59, "nearest_and_most_shifted_atoms": {"columns": "atom, x, y and z (Å from the defect's middle), Bader charge (e), and initial-state shift (eV; Hf 4f, O 1s and Zr 3d) from its own site in the perfect crystal, or for one of the defect's own atoms from its reference", "rows": ["H1 1.345 -1.263 -0.844 -0.49 –", "Hf2 -1.345 1.264 0.845 +2.64 -0.40", "Zr3 1.354 0.682 -1.313 +2.58 -0.36", "Zr4 0.897 -1.357 1.137 +2.59 -0.32", "O5 -2.544 2.765 1.573 -1.30 -0.25", "O6 -3.106 0.191 0.565 -1.30 -0.24", "O7 -0.477 -0.217 -0.346 -1.34 -0.47", "O8 -0.689 -0.226 2.235 -1.36 -0.29", "O9 0.210 2.383 -0.144 -1.35 -0.30", "O10 -2.143 1.971 -1.041 -1.30 -0.23", "O11 2.743 -0.492 -2.310 -1.29 -0.32", "O12 0.151 -2.939 -0.135 -1.34 -0.21", "O13 -0.199 2.303 2.465 -1.36 -0.18", "O14 2.029 0.300 0.649 -1.29 -0.09", "Zr15 -0.855 -1.780 -1.764 +2.65 -0.16", "O16 0.218 -0.279 -3.011 -1.36 -0.08", "O17 -2.126 -3.287 -1.079 -1.30 -0.28", "Zr18 -1.372 -3.985 0.843 +2.65 -0.30"]}, "references": {"Hf_Zr(0)": "One Hf lies on a 7-fold site of Zr, with 7 O at 2.04 to 2.25 Å."}, "primitive_cell_Å": ["5.1534 0.0000 -0.0098", "0.0000 5.2249 0.0000", "-0.8617 0.0000 5.2606"], "supercell_matrix": [[-1, -2, -1], [1, -2, 1], [-2, 1, 1]], "nearest_image_Å": 12.5}, "run_times": ["r²SCAN relaxation in VASP, with core levels and a triplet's single point, 2 runs (144 to 145 atoms): 529 to 940 s each on 16 vCPUs (AMD EPYC, Intel Xeon).", "r²SCAN relaxation of the perfect cell in VASP, with core levels and Bader charges (144 atoms): 405 s on 16 vCPUs (AMD EPYC).", "r²SCAN single point in VASP, and its Bader charges in critic2, 3 runs (144 to 145 atoms): 200 to 385 s each on 16 vCPUs (AMD EPYC, Intel Xeon).", "r²SCAN single points without a core hole and with each, in VASP, from a semilocal warm-up, 4 runs (144 to 145 atoms): 525 to 1,032 s each on 16 vCPUs (AMD EPYC, Intel Xeon).", "HSE06 single point without a core hole, in VASP, from a semilocal warm-up, 3 runs (144 to 145 atoms): 1,186 to 1,439 s each on 16 vCPUs (AMD EPYC, Intel Xeon).", "HSE06 single point with a core hole, in VASP, from a semilocal warm-up, 7 runs (144 to 145 atoms): 1,068 to 1,467 s each on 16 vCPUs (AMD EPYC, Intel Xeon).", "PBEsol single points without a core hole and with each, in VASP, from a semilocal warm-up, 4 runs (144 to 145 atoms): 236 to 565 s each on 16 vCPUs (AMD EPYC, Intel Xeon).", "PBEsol single point without a core hole, in VASP, from a semilocal warm-up (144 atoms): 140 s on 16 vCPUs (AMD EPYC)."]}